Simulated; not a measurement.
{"formula": "VS2", "space_group": "P-6m2", "property": "band gap", "method": {"name": "HSE06, without phonons or spin–orbit coupling", "program": "dft", "known_error": "In our tests on 44 magnetic insulators of 3d metals, HSE06 missed the measured gap, mostly an edge of absorption, by 0.7 eV on average, and was usually too wide."}, "notes": ["Whether the gap is direct is judged in the zone of the magnetic cell, which is twice as large as the crystal's primitive cell and folds its bands.", "HSE06 can open a false gap in a magnetic chalcogenide, pnictide or intermetallic compound of V, Cr, Fe, Co or Ni that is really a metal, or make a real gap far too wide: in one of our tests three times the measured one.", "The remaining notes are on the crystal's structure and ground state.", "r²SCAN+rVV10 can choose the wrong magnetic order, or give one to a crystal that really has none."], "caution": "The crystal's structure or ground state is in some doubt; see the notes after the results.", "structure": {"cell": {"a": 3.171, "c": 6.604}, "sites": [["V", "1a", 0, 0, 0], ["S", "2h", "1/3", "2/3", 0.2244]], "relaxed_in": "r²SCAN+rVV10", "starting_structure": "a calculated one from the Alexandria database"}, "values": {"band_gap_eV": 0.93, "gap_type": "indirect, but nearly direct", "least_direct_gap_eV": 0.95}, "ground_state": {"method": "r²SCAN+rVV10", "program": "dft", "energy_above_hull_meV_per_atom": 35, "band_gap_eV": 0.31, "magnetic_order": "antiferromagnetic"}, "notes_on_the_results": {"notes": ["The remaining notes are on the crystal's structure and ground state.", "Another structure of this formula, one from the Materials Project in space group P6_3/mmc, lies 21 meV per atom below the crystal."]}, "run_times": {"this_property": ["HSE06 single point with band energies (6 atoms, 98 k-points, bands at 5 k-points, spin-polarised): 20 s on 16 vCPUs (AMD EPYC).", "PBEsol+U single point (6 atoms, 50 k-points, spin-polarised): 6 s on 4 vCPUs (AMD EPYC).", "HSE06 single point (6 atoms, 98 k-points, spin-polarised): 41 s on 16 vCPUs (AMD EPYC).", "Together these used 17 vCPU-minutes."]}}